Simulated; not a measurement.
{"material": "AlN with La on 33.3% of the cation sites, as a (0001) film at 0% biaxial strain", "wanted": "its permittivity, stiffness and piezoelectric constants", "series": ["AlN with 16 X on cation sites, in a cell of 48 formula units, as a film at 0% strain: the element X changes", "AlN with n La on cation sites, in a cell of 48 formula units, as a film at 0% strain: the number n changes", "AlN with 16 La on cation sites, in a cell of 48 formula units, as a film: the strain changes"], "method": "Plane-wave PAW DFT in our DFT code, at 0 K, in a neutral periodic cell of 48 formula units, Al32La16N48, with a smooth cutoff centred at 570 eV (510 in HSE06). Structures were searched with the learned potential PET-MAD, and relaxed on the forces of r²SCAN+rVV10. The cations are in one fixed quasi-random arrangement. The film is a bulk cell with no surfaces, whose plane is held at this strain from the same composition's stress-free wurtzite phase (positive is tensile). Its height is free. Values in r²SCAN, PBEsol and LDA are each relaxed again in that functional, on its own lattice. Gaps are between the last filled and the first empty level on four k-points that include Γ, after a search for lower electronic states, and HSE06's are on the r²SCAN+rVV10 structures. Optical permittivities and Born charges are by perturbation theory, on k-points that our DFT code refines. The ions' harmonic response, the stiffness and the Berry phases are by finite differences on the k-point (¼, ¼, ¼).", "definitions": "Permittivities are relative and at fixed strain, stiffnesses are at fixed field, and piezoelectric constants are the proper ones. All are those of one domain, with no part from moving walls, hopping defects or a change of phase. Axis 3 is c, from a cation to the anion that it bonds along c, and the tensors are averaged about it. d33f = e33/C33 and e31f = e31 − e33·C13/C33 are a clamped film's, kt² = e33²/(e33² + ε₀·ε33·C33), and the sound speed is the longitudinal one at open circuit. Stiffnesses are the slopes of the stress in the strained state, and C13 is that of σ3. The effective polar frequency is that at which one vibration with all the Born charges' strength would give the ions' part of the permittivity. The shifts are means along axis 3, for a field or a strain along it, and linearity is tested only there. Coordinations are Hoppe's effective ones.", "known_errors": ["Mean errors of r²SCAN+rVV10 against measurements at room temperature, with marks that were set beforehand: undoped wurtzites' stiffness, 5% on 15 values (mark 10%); undoped wurtzites' piezoelectric constants, 17% on 6 values (mark 20%); undoped wurtzites' static permittivity, 8% on 5 values (mark 15%); AlScN's stiffness, 5% on 14 values (mark 10%) and 8% on 6 changes with doping (mark 50%); AlScN's piezoelectric constants e, 10% on 11 values (mark 20%) and 22% on 2 changes with doping (mark 50%); AlScN's piezoelectric constants d, 13% on 7 values (mark 30%); d33 in wurtzite alloys other than AlScN, 57% on 4 values (mark 30%), which misses; their gain in d33, 37% on 6 changes with doping (mark 50%); AlN alloys' coupling, 36% on 7 values (mark 30%) and 65% on 2 changes with doping (mark 50%), which misses; AlN alloys' sound speed, 6% on 5 values (mark 7%) and 20% on 3 changes with doping (mark 50%); AlN alloys' static permittivity, 19% on 8 values (mark 20%); wurtzites' optical permittivity, 12% on 11 values (mark 10%) and 37% on 5 changes with doping (mark 50%), which misses.", "For AlN and its alloys alone, the sizes were off by these amounts: static permittivity −35 to +15% (9 values); constants e −13 to +24% (14 values); constants d −22 to +28% (9 values); coupling −4 to +94% (7 values); stiffness −16 to +14% (19 values); optical permittivity −6 to −3% (3 values).", "Most alloys' measured values are films' or resonators', and laboratories differ by up to about half, so that error may not all be the method's. Strained films, GaN's piezoelectric constants and hosts other than AlN, GaN and ZnO weren't checked against measurements.", "Against denser k-meshes, in three alloys, the semilocal permittivities, stiffnesses and e33 moved by 0.2% at most, and the shears' e by under 2%.", "In 8 polar cells VASP, along our DFT code's patterns of shifts, differed on average by 12.6% in the ions' part of ε33, 1.2% in e33 and 0.3% in C33.", "In 12 nitride alloys, the standard deviation between two or three quasi-random arrangements was 0 to 8% in e33, 1 to 12% in d33f and 0 to 5% in ε33."], "phases": {"wurtzite": {"static_permittivity_33": {"r²SCAN+rVV10": 17.79, "r²SCAN": 18.02, "PBEsol": 18.71, "LDA": 18.4}, "static_permittivity_11": {"r²SCAN+rVV10": 16.01, "r²SCAN": 15.97, "PBEsol": 16.92, "LDA": 16.89}, "optical_permittivity_33": {"r²SCAN+rVV10": 6.0, "r²SCAN": 5.95, "PBEsol": 6.64, "LDA": 6.6}, "optical_permittivity_11": {"r²SCAN+rVV10": 6.03, "r²SCAN": 5.97, "PBEsol": 6.69, "LDA": 6.67}, "e33_C_per_m2": {"r²SCAN+rVV10": 1.15, "r²SCAN": 1.08, "PBEsol": 1.3, "LDA": 1.36}, "e31_C_per_m2": {"r²SCAN+rVV10": -0.8, "r²SCAN": -0.79, "PBEsol": -0.87, "LDA": -0.89}, "e15_C_per_m2": {"r²SCAN+rVV10": -0.81, "r²SCAN": -0.77, "PBEsol": -0.85, "LDA": -0.91}, "d33f_pm_per_V": {"r²SCAN+rVV10": 4.81, "r²SCAN": 4.61, "PBEsol": 5.76, "LDA": 5.74}, "e31f_C_per_m2": {"r²SCAN+rVV10": -1.29, "r²SCAN": -1.25, "PBEsol": -1.45, "LDA": -1.5}, "thickness_coupling_kt2_percent": {"r²SCAN+rVV10": 3.4, "r²SCAN": 3.0, "PBEsol": 4.3, "LDA": 4.6}, "C33_GPa": {"r²SCAN+rVV10": 239, "r²SCAN": 234, "PBEsol": 225, "LDA": 238}, "C11_GPa": {"r²SCAN+rVV10": 201, "r²SCAN": 200, "PBEsol": 188, "LDA": 197}, "C12_GPa": {"r²SCAN+rVV10": 114, "r²SCAN": 111, "PBEsol": 107, "LDA": 113}, "C13_GPa": {"r²SCAN+rVV10": 102, "r²SCAN": 100, "PBEsol": 100, "LDA": 106}, "C44_GPa": {"r²SCAN+rVV10": 43, "r²SCAN": 44, "PBEsol": 40, "LDA": 40}, "sound_speed_along_c_km_per_s": {"r²SCAN+rVV10": 7.12, "r²SCAN": 7.07, "PBEsol": 6.93, "LDA": 7.05}, "gap_eV": {"r²SCAN+rVV10": 2.14, "r²SCAN": 2.17, "PBEsol": 1.72, "LDA": 1.75, "HSE06": 2.9}, "lattice_constants_A": {"r²SCAN+rVV10": [3.377, 5.401], "r²SCAN": [3.386, 5.41], "PBEsol": [3.377, 5.388], "LDA": [3.347, 5.349]}, "what_explains_them_in_r²SCAN+rVV10": {"c_over_a": 1.599, "mean_u": 0.383, "least_and_most_buckling_of_a_column_A": [0.2, 0.9], "volume_per_cation_site_A3": 26.68, "density_g_per_cm3": 4.874, "by_element": {"Al": {"coordination": 3.9, "bond_A": 1.93, "bader_charge_e": 2.47, "born_charge_11_33_e": [2.64, 2.75], "shift_against_N_pm_per_MV_per_cm": 0.41, "shift_against_N_pm_per_percent_of_strain": 0.51}, "La": {"coordination": 4.0, "bond_A": 2.372, "bader_charge_e": 1.79, "born_charge_11_33_e": [3.86, 3.92], "shift_against_N_pm_per_MV_per_cm": 0.74, "shift_against_N_pm_per_percent_of_strain": 1.83}, "N": {"coordination": 3.0, "bond_A": 1.955, "bader_charge_e": -2.24, "born_charge_11_33_e": [-3.05, -3.14]}}, "mean_stress_in_the_plane_GPa": 0.0, "effective_polar_frequency_11_33_per_cm": [404, 383], "ions'_part_of_the_permittivity_33": {"linear": 11.8, "between fields of ±1 MV/cm": 11.77}, "with_the_ions_clamped": {"e33_C_per_m2": -0.74, "C33_GPa": 337}, "ions'_part_of_e33_C_per_m2": {"linear": 1.89, "between strains of ±0.5%": 1.89}}}}, "changes": {"from": "AlN with La on 33.3% of the cation sites, stress-free", "the wurtzite phase's static permittivity along c": {"r²SCAN+rVV10": 0.0, "r²SCAN": 0.0, "PBEsol": 0.0, "LDA": 0.0, "methods_agree_on_the_sign": "too close to tell"}, "the wurtzite phase's e33, in C/m²": {"r²SCAN+rVV10": 0.0, "r²SCAN": 0.0, "PBEsol": 0.0, "LDA": 0.0, "methods_agree_on_the_sign": "too close to tell"}, "the wurtzite phase's d33 with its plane clamped, in pm/V": {"r²SCAN+rVV10": 0.0, "r²SCAN": 0.0, "PBEsol": 0.0, "LDA": 0.0, "methods_agree_on_the_sign": "too close to tell"}, "the wurtzite phase's thickness coupling kt², in %": {"r²SCAN+rVV10": 0.0, "r²SCAN": 0.0, "PBEsol": 0.0, "LDA": 0.0, "methods_agree_on_the_sign": "too close to tell"}, "the wurtzite phase's C33, in GPa": {"r²SCAN+rVV10": 0, "r²SCAN": 0, "PBEsol": 0, "LDA": 0, "methods_agree_on_the_sign": "too close to tell"}}, "r²SCAN+rVV10_structure_of_the_wurtzite_phase": {"cell_A": [[10.132, 0.0, 0.0], [0.0, 11.7, 0.0], [0.0, 0.0, 10.802]], "fractional_positions": {"Al": "0.9970 0.0249 0.9894; 0.1663 0.2417 0.9953; 0.9955 0.1523 0.2353; 0.9945 0.0205 0.5005; 0.1364 0.2629 0.4999; 0.9870 0.1724 0.7439; 0.1535 0.4114 0.7518; 0.9922 0.6816 0.2815; 0.1575 0.9361 0.2701; 0.9844 0.5011 0.5245; 0.9822 0.6700 0.7512; 0.1516 0.9207 0.7578; 0.3253 0.1691 0.2665; 0.5131 0.4045 0.2577; 0.5280 0.2500 0.4589; 0.3322 0.4915 0.0095; 0.4974 0.7390 0.9931; 0.5271 0.9217 0.2626; 0.5285 0.7506 0.5074; 0.5181 0.9007 0.7371; 0.8216 0.2442 0.9678; 0.6835 0.1497 0.2650; 0.6912 0.9924 0.4957; 0.8357 0.2483 0.5094; 0.6733 0.1537 0.7178; 0.8294 0.4130 0.7317; 0.6441 0.4962 0.9844; 0.8498 0.9231 0.2673; 0.6870 0.5055 0.5125; 0.8317 0.7516 0.5156; 0.6757 0.6679 0.7396; 0.8453 0.9253 0.7358", "La": "0.1509 0.4037 0.2440; 0.9749 0.4837 0.9847; 0.1214 0.7642 0.0157; 0.1581 0.7720 0.5072; 0.3405 0.9860 0.0110; 0.5138 0.2623 0.0301; 0.3616 0.0158 0.4897; 0.3207 0.1610 0.7343; 0.5227 0.3926 0.7429; 0.3477 0.6760 0.2399; 0.3376 0.4802 0.4939; 0.3428 0.6733 0.7618; 0.6687 0.0069 0.9941; 0.8247 0.3987 0.2667; 0.7973 0.7670 0.9941; 0.6803 0.6629 0.2534", "N": "0.0014 0.9992 0.1824; 0.1626 0.2106 0.1721; 0.9869 0.1776 0.4261; 0.1213 0.4184 0.4563; 0.0022 0.0137 0.6808; 0.1248 0.2626 0.6782; 0.9954 0.1821 0.9270; 0.1845 0.3999 0.9445; 0.9788 0.5416 0.1992; 0.1483 0.7732 0.2531; 0.9709 0.6550 0.4584; 0.1474 0.9625 0.4369; 0.9937 0.5017 0.7102; 0.1323 0.7619 0.7333; 0.9637 0.6629 0.9201; 0.1426 0.9489 0.9281; 0.3471 0.0029 0.2447; 0.5118 0.2335 0.2555; 0.3114 0.2228 0.4335; 0.5573 0.4136 0.4278; 0.3330 0.9527 0.7060; 0.5202 0.2125 0.6338; 0.3266 0.1738 0.9473; 0.4826 0.4337 0.9443; 0.3569 0.4662 0.1922; 0.5231 0.7919 0.1573; 0.3662 0.6830 0.4637; 0.5495 0.8986 0.4340; 0.3108 0.4785 0.7029; 0.5375 0.7540 0.6767; 0.3310 0.6573 0.9951; 0.5159 0.8771 0.9072; 0.6854 0.9975 0.2214; 0.8264 0.2154 0.1565; 0.6933 0.1584 0.4391; 0.8350 0.4118 0.4866; 0.6775 0.9931 0.6786; 0.8292 0.2449 0.6841; 0.6676 0.1770 0.8916; 0.7801 0.3979 0.9105; 0.6460 0.4728 0.1586; 0.8610 0.7737 0.2117; 0.6816 0.6638 0.4654; 0.8521 0.9172 0.4510; 0.6918 0.5161 0.6829; 0.8334 0.7590 0.6960; 0.6307 0.6454 0.9179; 0.8611 0.9437 0.9103"}}, "run_times": ["one phase's search with PET-MAD, and its r²SCAN+rVV10 relaxations in our DFT code (96 atoms): 301 s on 4 vCPUs (AMD EPYC).", "one phase's search with PET-MAD, and its r²SCAN+rVV10 relaxations in our DFT code (96 atoms): 223 s on 8 vCPUs (AMD EPYC).", "one phase's r²SCAN+rVV10 relaxations in our DFT code as a clamped film, with starts and steps from PET-MAD (96 atoms): 235 s on 8 vCPUs (Intel Xeon).", "r²SCAN+rVV10 relaxations and responses to fields and strains, for 1 phase, in our DFT code (96 atoms): 1,059 s on 16 vCPUs (AMD EPYC).", "the phases relaxed again in r²SCAN, in our DFT code, with steps from PET-MAD (96 atoms): 522 s on 8 vCPUs (Intel Xeon).", "r²SCAN relaxations and responses to fields and strains, for 1 phase, in our DFT code (96 atoms): 2,355 s on 16 vCPUs (Intel Xeon).", "the phases relaxed again in PBEsol, in our DFT code, with steps from PET-MAD (96 atoms): 301 s on 8 vCPUs (Intel Xeon).", "PBEsol relaxations and responses to fields and strains, for 1 phase, in our DFT code (96 atoms): 663 s on 16 vCPUs (AMD EPYC).", "the phases relaxed again in LDA, in our DFT code, with steps from PET-MAD (96 atoms): 287 s on 8 vCPUs (Intel Xeon).", "LDA relaxations and responses to fields and strains, for 1 phase, in our DFT code (96 atoms): 687 s on 16 vCPUs (AMD EPYC).", "HSE06 single points in our DFT code, with a search for lower electronic states (96 atoms): 362 s on 16 vCPUs (Intel Xeon Platinum 8488C)."]}